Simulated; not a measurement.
{"subject": "BP with Si on 1.56% of the P sites (6.7×10²⁰ cm⁻³)", "series": ["Dopants on 1.56% of the P sites of BP (6.7×10²⁰ cm⁻³)", "Si on P in BP"], "host": {"name": "BP", "space_group": "F-43m", "conventional_vectors_ang": {"a": [4.536, 0.0, 0.0], "b": [0.0, 4.536, 0.0], "c": [0.0, 0.0, 4.536]}, "about": "Its lattice was relaxed beforehand in our DFT code, with r²SCAN.", "conduction_edge_at": "0.82 of the way from Γ to X", "valence_edge_at": "Γ"}, "cell": {"about": "One neutral dopant in a periodic cell with the undoped lattice, so the dopants form an ordered array, all of them substitutional, with no pairs, clusters or compensating defects. It doesn't show whether so much can be dissolved, or how much of it would be active in a real sample. In particular, one neutral dopant can't form a negative DX centre by taking another's electron.", "formula": "B64P63Si", "nearest_dopants_apart_ang": 12.8, "vectors_ang": [[0.0, 9.072, 9.072], [9.072, 0.0, 9.072], [9.072, 9.072, 0.0]]}, "structure": {"method": "r²SCAN in VASP 6.6.1 (our patched build), on a k-mesh of 3×3×3, through Γ, with our own optimiser. PBEsol first relaxed 6 starts with no symmetry in a cell of 64 atoms: the dopant on its site, with its neighbours moved out or in, with a bond broken in either of two ways, and shaken. r²SCAN then relaxed the lowest few there, each with the symmetry that it nearly had, and the best once more with no symmetry and a bond stretched. The lowest, and up to three others that might be lower at this concentration, were then relaxed in this cell. A form with less symmetry is taken only if it's lower by about 0.03 eV. In r²SCAN, a dopant whose valence differs from the replaced atom's began with a moment, and unless one is given lost it, or was lower without it. A hybrid's own relaxation, which wasn't run, might trap a carrier that this leaves free.", "site": "P site, beside 4 B", "point_group": "-43m", "keeps_the_site's_symmetry": true, "dopant's_move_ang": 0.0, "bonds_ang": ["B 2.009", "B 2.009", "B 2.009", "B 2.009"], "the_replaced_atom's_bonds_ang": ["B 1.964", "B 1.964", "B 1.964", "B 1.964"], "atoms_near_the_dopant_ang": ["Si 0.000 0.000 0.000", "B 1.160 1.160 -1.160", "B -1.160 -1.160 -1.160", "B 1.160 -1.160 1.160", "B -1.160 1.160 1.160", "P 2.267 2.267 -0.010", "P -2.267 -2.267 -0.010", "P 2.267 -0.010 2.267", "P 0.010 -2.267 2.267", "P -2.267 -0.010 -2.267", "P 0.010 2.267 -2.267", "P -0.010 2.267 2.267", "P -2.267 0.010 2.267", "P -2.267 2.267 0.010", "P -0.010 -2.267 -2.267", "P 2.267 0.010 -2.267", "P 2.267 -2.267 0.010", "B 1.133 -1.133 -3.398", "B 3.398 -1.133 -1.133", "B 1.133 -3.398 -1.133", "B 3.398 1.133 1.133", "B -1.133 -3.398 1.133", "B -1.133 1.133 -3.398", "B 1.133 3.398 1.133", "B -3.398 -1.133 1.133", "B -1.133 -1.133 3.398", "B 1.133 1.133 3.398", "B -1.133 3.398 -1.133", "B -3.398 1.133 -1.133"]}, "lattice_strain": {"method": "r²SCAN in VASP 6.6.1 (our patched build): the doped cell's stress, less the undoped cell's and corrected for the plane waves' cutoff and the forces left on its atoms, over the host's stiffness. This is the strain that would free the cell, to first order, averaged over the dopant's orientations. It includes the free carriers' own effect. The bands below are at the undoped lattice, and the gap's further change is the undoped host's under this strain, in r²SCAN.", "known_error": "Against measured lattices, for 17 dopants in Si, Ge, diamond, GaAs, GaSb and two oxides, the median error in the strain over the dopants' density was 0.25 Å³, or 9%, with every sign right, which passed our check. In those oxides, Nb's in SrTiO₃ was 1% too large, and Sn's in In₂O₃ 37% too small. It has no layered host.", "mean_linear_strain_percent": 0.035, "linear_strain_over_the_dopants'_density_ang3": 0.52, "gap's_further_change_eV": 0.001}, "bands": {"method": "Each method is a self-consistent run in VASP 6.6.1 (our patched build) on the structure above, with a Gaussian smearing of 0.08 eV and no spin–orbit coupling. Our own script unfolds its orbitals by projecting them on the host's Bloch states. A doped cell's band edge is where most of the weight of the host's edge state has gone, so the dopant's own states may lie in the gap beyond it. Where the dopant splits degenerate states, an edge or valley is the mean of those that fold onto one k-point of the cell. Changes are from the same cell with no dopant, and an edge's own shift is against the mean potential at the cores of the host's atoms beyond the dopant's neighbours. A share on an atom is that of the weight within all the atoms' spheres. Carriers count as free where over half of their orbital (or 35%, if that gives a whole number of them) lies on the host's few states nearest the edge, or nearly all on its nearest dozen, and the edge itself holds some. Two filled orbitals that share one such state evenly count as one. The plane waves reach 330 eV, with the PAW files B_GW, P_GW and Si_GW. The undoped host's Fermi surface for that many carriers comes from fine k-meshes of its primitive cell, in the same method, at 0 K, and gives the rigid bands' values. The unfolded band's shift and slope at 4 pairs of k-points then give the values with the dopant, and those with the same carriers in a uniform background in its place. Those points lie away from the array's Bragg planes, on HSE06's surface for the nearest of 0.5, 1, 2 or 3 carriers in the cell. An ordered array also slows an orbital just by mixing in the host's states that it folds nearby, as a random alloy wouldn't. So the slope is divided by that which the same mixture of up to 14 of the nearest would have in the rigid bands. The Fermi level and the edges keep the array's repulsion between those states, except among nearly level ones, whose mean is taken. The optical mass is ne²/ε₀ωp², with ωp unscreened, so a measured plasma edge lies lower by about √ε∞. It has no enhancement by phonons. None of these functionals has the carriers' dynamical screening, which narrows a real doped crystal's gap, and only the hybrid has part of their exchange. The array folds host states near the valence edge onto each other, and the dopant's self-consistent potential mixes them. The scattering potential is the root-mean-square matrix element between those that first become nearly level, about 0.33 eV from the edge and 0.60 Å⁻¹ apart, times the cell's volume. Where a second band is nearly level at the same wavevector, the mean includes the element with it too, which may be zero by symmetry. In the Born approximation the rate of scattering between them goes as its square. It isn't a mobility, and says nothing of scattering between other states. It's left out where the dopant mixes them strongly with further levels.", "known_error": "The masses missed our check against measured plasma energies: for 10 pairs of host and dopant, HSE06's median error was 32%, and the meta-GGAs' 19 to 34%. In HSE06, Mo in In₂O₃ got no mass, and counts as a miss. P in Ge was within 1%, Sn in In₂O₃ about 10% too light, C in GaAs 45% too heavy, and Nb in SrTiO₃ 65% too light. Two labs' masses for Al in ZnO themselves differ by a factor of 1.8. The rise of the absorption edge, or of the Fermi level over the valence edge, missed our check: for 10 donors in oxides and GaN, HSE06's was always above the measured one, by a median of 0.24 eV, or 82%, and the meta-GGAs' by 0.23 to 0.29 eV. It had the right order in 39 of the 41 pairs of one lab's samples that differ by over 0.05 eV. The gap's narrowing by carriers missed our check: for Si in β-Ga₂O₃ and Zn in GaAs, HSE06 gave only about 12% of that inferred from measurements, and the meta-GGAs about 5%. In our tests on F in ZnO and Al in Si, a cutoff of 620 eV with finer grids moved the meta-GGAs' change of gap, Fermi level and mass by at most 1%. For Al in 54 atoms of Si, a finer k-mesh moved HSE06's by 3%, 1% and under 1%. The array's shape matters. For 147 dopants in two shapes of cell, scaled to one concentration, r²SCAN's change of gap differed by a median of 0.012 eV (28% of it), and for one in ten by over 0.04 eV, or more than its own size. Between two shapes of cell, for 120 donors and acceptors in r²SCAN, the dopant's effect on the Fermi level differed by a median of 0.006 eV (2% of its depth), and for one in ten by over 0.04 eV (9%). Its effect on the mass differed by under 4% of the mass for nine in ten.", "HSE06, a screened hybrid": {"k_mesh": "2×2×2, through Γ", "spin": "It was run without spin.", "outcome": "Each dopant gives 1 free hole to the host's valence band, or 6.7×10²⁰ cm⁻³.", "undoped_gap_eV": 1.963, "gap_change_eV": -0.102, "conduction_edge": {"shift_eV": 0.037, "weight_kept_percent": 99, "on_the_dopant_percent": 0.5}, "valence_edge": {"shift_eV": 0.139, "weight_kept_percent": 93, "on_the_dopant_percent": 2.7}, "free_holes": {"with_the_dopant": {"fermi_level_below_the_valence_edge_eV": 0.222, "fermi_level_below_the_conduction_edge_eV": 2.082, "optical_mass_in_electron_masses": 0.407, "unscreened_plasma_energy_eV": 1.51}, "undoped_in_a_uniform_background": {"gap_change_eV": -0.015, "fermi_level_below_the_valence_edge_eV": 0.234, "optical_mass_in_electron_masses": 0.388, "unscreened_plasma_energy_eV": 1.54}, "undoped_with_rigid_bands": {"fermi_level_below_the_valence_edge_eV": 0.228, "optical_mass_in_electron_masses": 0.392, "unscreened_plasma_energy_eV": 1.54, "states_at_the_fermi_level_per_eV_cm3": 4.5e+21}}, "band_at_the_fermi_surface": {"slope_over_the_undoped_band's": 0.96, "at_each_pair_of_k_points": [0.96, 0.96, 0.96, 0.97], "with_only_the_seven_nearest_put_down_to_the_array": 0.96, "with_the_array's_own_slowing": 0.91, "weight_kept_percent": 89, "on_the_dopant_percent": 3.3, "mostly_in_its_shell": "p", "on_the_replaced_atom_when_undoped_percent": 0.9}, "scattering_potential_for_holes_eV_ang3": 32.0}, "r²SCAN, a meta-GGA": {"k_mesh": "6×6×6, through Γ", "spin": "It was run without spin.", "outcome": "Each dopant gives 1 free hole to the host's valence band, or 6.7×10²⁰ cm⁻³.", "undoped_gap_eV": 1.411, "gap_change_eV": -0.071, "conduction_edge": {"shift_eV": 0.037, "weight_kept_percent": 99, "on_the_dopant_percent": 0.4}, "valence_edge": {"shift_eV": 0.107, "weight_kept_percent": 94, "on_the_dopant_percent": 2.6}, "free_holes": {"with_the_dopant": {"fermi_level_below_the_valence_edge_eV": 0.217, "fermi_level_below_the_conduction_edge_eV": 1.557, "optical_mass_in_electron_masses": 0.407, "unscreened_plasma_energy_eV": 1.51}, "undoped_in_a_uniform_background": {"gap_change_eV": 0.01, "fermi_level_below_the_valence_edge_eV": 0.229, "optical_mass_in_electron_masses": 0.389, "unscreened_plasma_energy_eV": 1.54}, "undoped_with_rigid_bands": {"fermi_level_below_the_valence_edge_eV": 0.229, "optical_mass_in_electron_masses": 0.388, "unscreened_plasma_energy_eV": 1.54, "states_at_the_fermi_level_per_eV_cm3": 4.5e+21}, "rigid_bands'_change_with_spin_orbit_coupling": {"fermi_level's_depth_eV": 0.013, "optical_mass_percent": 2}}, "band_at_the_fermi_surface": {"slope_over_the_undoped_band's": 0.95, "at_each_pair_of_k_points": [0.95, 0.95, 0.96, 0.96], "with_only_the_seven_nearest_put_down_to_the_array": 0.96, "with_the_array's_own_slowing": 0.91, "weight_kept_percent": 89, "on_the_dopant_percent": 3.2, "mostly_in_its_shell": "p", "on_the_replaced_atom_when_undoped_percent": 0.9}, "scattering_potential_for_holes_eV_ang3": 30.0}, "TASK, a meta-GGA made for band gaps": {"k_mesh": "6×6×6, through Γ", "spin": "It was run without spin.", "outcome": "Each dopant gives 1 free hole to the host's valence band, or 6.7×10²⁰ cm⁻³.", "undoped_gap_eV": 1.479, "gap_change_eV": -0.07, "conduction_edge": {"shift_eV": 0.038, "weight_kept_percent": 99, "on_the_dopant_percent": 0.4}, "valence_edge": {"shift_eV": 0.107, "weight_kept_percent": 95, "on_the_dopant_percent": 2.4}, "free_holes": {"with_the_dopant": {"fermi_level_below_the_valence_edge_eV": 0.248, "fermi_level_below_the_conduction_edge_eV": 1.657, "optical_mass_in_electron_masses": 0.362, "unscreened_plasma_energy_eV": 1.6}, "undoped_in_a_uniform_background": {"gap_change_eV": 0.01, "fermi_level_below_the_valence_edge_eV": 0.26, "optical_mass_in_electron_masses": 0.348, "unscreened_plasma_energy_eV": 1.63}, "undoped_with_rigid_bands": {"fermi_level_below_the_valence_edge_eV": 0.26, "optical_mass_in_electron_masses": 0.348, "unscreened_plasma_energy_eV": 1.63, "states_at_the_fermi_level_per_eV_cm3": 4e+21}}, "band_at_the_fermi_surface": {"slope_over_the_undoped_band's": 0.96, "at_each_pair_of_k_points": [0.96, 0.96, 0.96, 0.97], "with_only_the_seven_nearest_put_down_to_the_array": 0.96, "with_the_array's_own_slowing": 0.92, "weight_kept_percent": 91, "on_the_dopant_percent": 2.9, "mostly_in_its_shell": "p", "on_the_replaced_atom_when_undoped_percent": 0.9}, "scattering_potential_for_holes_eV_ang3": 29.0}, "LAK, a meta-GGA made for gaps and bonding": {"k_mesh": "6×6×6, through Γ", "spin": "It was run without spin.", "outcome": "Each dopant gives 1 free hole to the host's valence band, or 6.7×10²⁰ cm⁻³.", "undoped_gap_eV": 1.768, "gap_change_eV": -0.077, "conduction_edge": {"shift_eV": 0.037, "weight_kept_percent": 99, "on_the_dopant_percent": 0.4}, "valence_edge": {"shift_eV": 0.114, "weight_kept_percent": 93, "on_the_dopant_percent": 2.8}, "free_holes": {"with_the_dopant": {"fermi_level_below_the_valence_edge_eV": 0.217, "fermi_level_below_the_conduction_edge_eV": 1.908, "optical_mass_in_electron_masses": 0.414, "unscreened_plasma_energy_eV": 1.49}, "undoped_in_a_uniform_background": {"gap_change_eV": 0.01, "fermi_level_below_the_valence_edge_eV": 0.231, "optical_mass_in_electron_masses": 0.392, "unscreened_plasma_energy_eV": 1.53}, "undoped_with_rigid_bands": {"fermi_level_below_the_valence_edge_eV": 0.231, "optical_mass_in_electron_masses": 0.392, "unscreened_plasma_energy_eV": 1.53, "states_at_the_fermi_level_per_eV_cm3": 4.5e+21}}, "band_at_the_fermi_surface": {"slope_over_the_undoped_band's": 0.95, "at_each_pair_of_k_points": [0.94, 0.94, 0.95, 0.96], "with_only_the_seven_nearest_put_down_to_the_array": 0.95, "with_the_array's_own_slowing": 0.89, "weight_kept_percent": 88, "on_the_dopant_percent": 3.5, "mostly_in_its_shell": "p", "on_the_replaced_atom_when_undoped_percent": 0.9}, "scattering_potential_for_holes_eV_ang3": 30.0}, "agreement": "The methods agree on the number of free carriers. At the undoped lattice the gap narrows in HSE06, r²SCAN, TASK and LAK. Against the rigid bands', the optical mass changes by no more than 8% in HSE06, r²SCAN, TASK and LAK."}, "run_times": ["PBEsol relaxation of a doped cell in VASP, 6 runs (64 atoms): 166 to 271 s each on 8 vCPUs (AMD EPYC).", "r²SCAN relaxation of a doped cell in VASP, 2 runs (64 to 128 atoms): 232 to 1,060 s each on 16 vCPUs (AMD EPYC, Intel Xeon).", "r²SCAN relaxation of a doped cell in VASP (64 atoms): 562 s on 32 vCPUs (AMD EPYC).", "r²SCAN bands of the doped cell in VASP (128 atoms): 1,208 s on 32 vCPUs (AMD EPYC).", "r²SCAN stress of the doped cell in VASP (128 atoms): 1,334 s on 32 vCPUs (AMD EPYC).", "r²SCAN stress of the undoped cell in VASP (128 atoms): 1,721 s on 32 vCPUs (AMD EPYC).", "r²SCAN bands of the undoped cell in VASP (128 atoms): 1,749 s on 32 vCPUs (AMD EPYC).", "r²SCAN bands of the undoped cell with carriers in a uniform background in VASP (128 atoms): 998 s on 32 vCPUs (AMD EPYC).", "TASK bands of the doped cell in VASP (128 atoms): 1,275 s on 32 vCPUs (Intel Xeon).", "TASK bands of the undoped cell in VASP (128 atoms): 1,774 s on 32 vCPUs (Intel Xeon).", "TASK bands of the undoped cell with carriers in a uniform background in VASP (128 atoms): 1,584 s on 32 vCPUs (Intel Xeon).", "LAK bands of the doped cell in VASP (128 atoms): 1,113 s on 32 vCPUs (Intel Xeon).", "LAK bands of the undoped cell in VASP (128 atoms): 1,254 s on 32 vCPUs (AMD EPYC).", "LAK bands of the undoped cell with carriers in a uniform background in VASP (128 atoms): 1,199 s on 32 vCPUs (AMD EPYC).", "HSE06 bands of the doped cell in VASP (128 atoms): 7,498 s on 32 vCPUs (Intel Xeon).", "HSE06 bands of the undoped cell in VASP (128 atoms): 7,062 s on 32 vCPUs (AMD EPYC).", "HSE06 bands of the undoped cell with carriers in a uniform background in VASP (128 atoms): 5,800 s on 32 vCPUs (AMD EPYC)."]}